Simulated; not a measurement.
{"formula": "Zn(IO3)2", "space_group": "P2_1", "property": "elastic stiffness", "method": {"name": "r²SCAN, from the stresses under strains of about 1% with the atoms relaxed, at 0 K", "program": "dft", "known_error": "In our tests of r²SCAN on semiconductors and insulators without moments, the bulk modulus was typically 6% from the measured one (167 crystals), and the shear modulus 4%, mostly too high (57)."}, "notes": ["The constants are the independent ones, in Voigt's notation, with x along a and y in the plane of a and b.", "The first three moduli are a polycrystal's, as Hill's means of Reuss's and Voigt's bounds, and they give the sound speeds and the Debye temperature. The hydrostatic bulk modulus is a single crystal's, in the limit of zero pressure. The minimum conductivity is Cahill's estimate of what vibrations alone would carry in the same solid fully disordered, at high temperature, and isn't the crystal's.", "An elastically stable crystal can still have unstable vibrations.", "The values leave out spin–orbit coupling.", "The remaining notes are on the crystal's structure and ground state.", "The gap in r²SCAN is typically 20 to 30% too narrow, by our tests."], "caution": "Some of these results are doubtful; see the notes after them.", "values": {"bulk_modulus_GPa": 36.7, "shear_modulus_GPa": 19.8, "young_modulus_GPa": 50.3, "poisson_ratio": 0.27, "elastically_stable": true, "elastic_constants_GPa": {"C11": 96.0, "C12": 24.2, "C13": 38.3, "C22": 28.7, "C23": 31.8, "C33": 94.6, "C44": 25.7, "C55": 26.5, "C66": 18.1, "C15": 0.6, "C25": -0.8, "C35": -1.5, "C46": 0.8}, "density_g_per_cm3": 5.15, "hydrostatic_bulk_modulus_GPa": 28.1, "bulk_modulus_bounds_GPa": [28.1, 45.3], "shear_modulus_bounds_GPa": [17.1, 22.4], "universal_anisotropy_index": 2.2, "bulk_over_shear_modulus": 1.86, "young_moduli_along_x_y_z_GPa": [73.3, 16.4, 57.6], "linear_compressibilities_along_x_y_z_per_TPa": [2.41, 35.4, -2.28], "longitudinal_sound_speed_km_per_s": 3.5, "transverse_sound_speed_km_per_s": 1.96, "mean_sound_speed_km_per_s": 2.18, "debye_temperature_K": 264, "minimum_lattice_thermal_conductivity_W_per_m_K": 0.68}, "measured": ["The measured bulk modulus is 21.6 GPa, fitted across three phases of the same symmetry, at room temperature, from a measured equation of state (quoted by Liang et al., Progress in Materials Science, 2023).", "A bulk modulus that is fitted to volumes under pressure depends on how fast the fit lets it rise with pressure, and can be off by several per cent. At room temperature it also tends to lie below its value at 0 K.", "Measured on Zn(IO3)2 (phase not stated): density 5.063 g/cm³ (278 K)."], "structure": {"cell": {"a": 5.493, "b": 5.176, "c": 9.42, "beta": 90.47}, "sites": [["Zn", "2a", 0.2312, 0, 0.2449], ["I", "2a", 0.2629, 0.433, 0.5669], ["I", "2a", 0.2698, 0.9139, 0.8995], ["O", "2a", 0.0129, 0.769, 0.3751], ["O", "2a", 0.0929, 0.7167, 0.776], ["O", "2a", 0.1507, 0.7902, 0.066], ["O", "2a", 0.338, 0.2219, 0.419], ["O", "2a", 0.4465, 0.2318, 0.1036], ["O", "2a", 0.4704, 0.2828, 0.6948]], "relaxed_in": "r²SCAN", "starting_structure": "a calculated one from the Materials Project"}, "ground_state": {"method": "r²SCAN", "program": "dft", "energy_above_hull_meV_per_atom": 0, "magnetic_order": "none"}, "notes_on_the_results": {"notes": ["The crystal is so anisotropic that its polycrystal's bulk modulus, and what follows from that, is only a rough guide."]}, "run_times": {"this_property": ["r²SCAN relaxation in a fixed cell for the elastic constants, 9 runs (18 atoms, 72 k-points): from 27 s (6 steps) to 55 s (7 steps) on 16 vCPUs (AMD EPYC), summing to 5.2 min."]}}